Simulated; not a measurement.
{"formula": "Tl2Ni(SO4)2·6H2O", "space_group": "P2_1/c", "property": "band gap", "method": {"name": "HSE06, without phonons or spin–orbit coupling, but for the values that name the coupling", "program": "dft", "known_error": "In our tests on 44 magnetic insulators of 3d metals, HSE06 missed the measured gap, mostly an edge of absorption, by 0.7 eV on average, and was usually too wide."}, "notes": ["The least direct gap is taken within one spin.", "Excitations within a partly filled d shell can absorb light far below this gap.", "That is with the moments along c, and is only an estimate, since a magnet's band edges may be other states in the two methods.", "Coordinates of k are in the reciprocal axes of the conventional cell.", "The remaining notes are on the crystal's structure and ground state.", "r²SCAN+U can choose the wrong magnetic order, or give one to a crystal that really has none."], "caution": "The crystal's structure or ground state is in some doubt; see the notes after the results.", "values": {"band_gap_eV": 5.89, "gap_type": "between opposite spins", "valence_top_at": "zone-boundary point k = (0.5, 0, 0)", "conduction_bottom_at": "zone-boundary point k = (0.5, 0, 0)", "least_direct_gap_eV": 5.94, "least_direct_gap_at": "zone-boundary point k = (0.5, 0, 0)", "band_gap_with_spin_orbit_eV": 5.75, "sizes_of_the_largest_moments_within_atomic_spheres_μB": {"Ni": 1.74}}, "structure": {"cell": {"a": 6.211, "b": 12.309, "c": 9.095, "beta": 106.15}, "sites": [["Tl", "4e", 0.3494, 0.1497, 0.634], ["Ni", "2a", 0, 0, 0], ["H", "4e", -0.004, 0.1867, 0.8566], ["H", "4e", 0.0704, 0.5964, 0.7701], ["H", "4e", 0.0885, 0.1243, 0.2463], ["H", "4e", 0.3181, 0.0913, 0.2139], ["H", "4e", 0.3212, 0.6433, 0.5254], ["H", "4e", 0.3399, 0.5565, 0.4054], ["S", "4e", 0.2661, 0.6346, 0.0925], ["O", "4e", 0.0278, 0.1114, 0.8333], ["O", "4e", 0.0532, 0.6743, 0.1186], ["O", "4e", 0.161, 0.1109, 0.1652], ["O", "4e", 0.2198, 0.5669, 0.9531], ["O", "4e", 0.3007, 0.5654, 0.5018], ["O", "4e", 0.3903, 0.5674, 0.2253], ["O", "4e", 0.4082, 0.7287, 0.0786]], "relaxed_in": "r²SCAN+U (U = 2.4 eV on Ni)", "starting_structure": "a calculated one from the Materials Project"}, "ground_state": {"method": "r²SCAN+U", "program": "dft", "energy_above_hull_meV_per_atom": 0, "band_gap_eV": 4.83, "band_gap_with_spin_orbit_eV": 4.69, "magnetic_order": "ferromagnetic", "kind_of_order_is_decided_in_this_method": false}, "notes_on_the_results": {"notes": ["The valence top is in the majority spin, and the conduction bottom in the other.", "The gap with spin–orbit coupling is HSE06's, less the 0.14 eV that the coupling takes from the gap in r²SCAN+U on this structure.", "The remaining notes are on the crystal's structure and ground state.", "The magnetic order is undecided, since the lowest states are too close to rank with confidence.", "The gap depends on the order: in r²SCAN+U and on the same k-points, another state, with opposed spins and no net moment, has a gap that is 0.08 eV wider.", "The ground state's band edges weren't searched for again with spin–orbit coupling, so its gap with that may be too wide."]}, "run_times": {"this_property": ["HSE06 single point with band energies (62 atoms, 12 k-points, bands at 7 k-points, spin-polarised): 77 s on 32 vCPUs (AMD EPYC)."]}}